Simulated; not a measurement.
{"formula": "Cs2PaBr5Cl", "space_group": "I4mm", "property": "relaxed structure and formation energy", "method": {"name": "r²SCAN+rVV10", "program": "dft", "known_error": "On compounds of Pa to Cm in our tests, with or without rVV10, it missed over 50 measured formation enthalpies by 0.07 to 0.08 eV per atom and 147 volumes by 2.2% on average. Its competing phases and elements may have used any of our builds. Put on one zero, their energies agreed within 0.13 meV per atom in nine of ten, but about one magnetic run in fifty ended in another state."}, "notes": ["A learned potential took the relaxation's first steps, and DFT finished it. No distortion of lower symmetry was looked for, except any that an order of spins or orbitals brings, so the crystal may be unstable against one.", "The values with spin–orbit coupling rest on a further run, with no atom moved and the spins started along c. All the others leave it out. With Pa to Cm we haven't tested the coupling's effect on the formation energy against measurement, and it can differ much between functionals and between programs.", "The hull is built from a list of measured and predicted phases of these elements, in the same method. Most of those were relaxed by a learned potential and then loosely by DFT, which in a few left the potential's cell as it was.", "In our tests the cohesive energies of Th to Cm missed by up to 1 eV per atom.", "A label such as Br1 counts that element's sites, in the structure's order.", "The formation energy is relative to bcc Cs, tetragonal Pa, solid Br₂ and Cl₂ molecules.", "Our list of phases has no other structure of this formula, so none was compared.", "Few compounds of Pa have been made, so a missing competing phase is likelier than usual.", "A partly filled 5f shell has several states in r²SCAN, and a calculation can end in one that is up to 0.1 eV per atom above the lowest, with another gap and another ranking of the magnetic orders.", "The moments on protactinium are the spins alone, without the orbital moment, which opposes the spin and is usually as large or larger. The real moments on protactinium, and their order, may be quite different, or they may vanish.", "Protactinium has no stable isotope, so this crystal is radioactive.", "With spin–orbit coupling a gap in r²SCAN+rVV10 is usually too narrow, so it needn't be nearer the real one than the gap without.", "r²SCAN+rVV10 can choose the wrong magnetic order, or give one to a crystal that really has none."], "caution": "Some of these results are doubtful; see the notes after them.", "structure": {"cell": {"a": 7.785, "c": 10.9}, "sites": [["Cs", "4b", 0, 0.5, 0], ["Pa", "2a", 0, 0, 0.2478], ["Br", "2a", 0, 0, 0.5042], ["Br", "8c", 0.2541, 0.2541, 0.2509], ["Cl", "2a", 0, 0, 0.0069]], "relaxed_in": "r²SCAN+rVV10", "before_relaxation": {"source": "a calculated one from the Alexandria database", "space_group": "I4mm", "cell": {"a": 8.116, "c": 11.336}, "sites": [["Cs", "4b", 0, 0.5, 0], ["Pa", "2a", 0, 0, 0.249], ["Br", "2a", 0, 0, 0.497], ["Br", "8c", 0.2454, 0.2454, 0.2506], ["Cl", "2a", 0, 0, 0.0171]]}}, "values": {"formation_energy_eV_per_atom": -2.038, "energy_above_hull_meV_per_atom": 3, "cohesive_energy_eV_per_atom": 3.94, "band_gap_eV": 1.23, "gap_is_direct": true, "least_direct_gap_eV": 1.23, "density_g_per_cm3": 4.68, "volume_Å3_per_atom": 36.7, "magnetic_order": "ferromagnetic", "kind_of_order_is_decided_in_this_method": false, "net_moment_μB_per_formula_unit": 1.0, "formation_energy_with_spin_orbit_eV_per_atom": -2.035, "band_gap_with_spin_orbit_eV": 1.04, "dimensions_of_bonding": 3, "is_polar": true, "nearest_neighbours_Å": {"Pa–Cl": 2.63, "Pa–Br": 2.79, "Cs–Br": 3.87}, "neighbours": {"Cs": "10 Br (4 at 3.87, 4 at 3.88 and 2 at 3.89 Å) and 2 Cl at 3.89 Å [CsBr₁₀Cl₂ cuboctahedron]", "Pa": "1 Cl at 2.63 Å and 5 Br (1 at 2.79 and 4 at 2.80 Å) [PaClBr₅ octahedron]", "Br1": "1 Pa at 2.79 Å and 4 Cs at 3.89 Å", "Br2": "1 Pa at 2.80 Å and 4 Cs (2 at 3.87 and 2 at 3.88 Å)", "Cl": "1 Pa at 2.63 Å and 4 Cs at 3.89 Å"}, "lowest_mixture_of_other_formulas": [{"formula": "Cs2PaBr6", "space_group": "Fm-3m", "share_of_atoms": 0.833, "formation_energy_eV_per_atom": -1.963, "structure_is_by_analogy": true}, {"formula": "Cs2PaCl6", "space_group": "P-3m1", "share_of_atoms": 0.167, "formation_energy_eV_per_atom": -2.435, "structure_is_by_analogy": true}], "energy_above_that_mixture_meV_per_atom": 3}, "notes_on_the_results": {"notes": ["Another state ties with parallel spins, which are shown by convention.", "The magnetic order is undecided, since the lowest states are too close to rank with confidence. The spins lie 7.7 Å or more apart and hardly couple, so they would be paramagnetic at all but the lowest temperatures.", "The gap depends on the order: in r²SCAN+rVV10 and on the same k-points, another state, with opposed spins and no net moment, has a gap that is 0.06 eV wider.", "The band gap is direct, at the zone-boundary point k = (0.5, 0, 0.5). Both edges of the gap belong to the majority spin. The valence bands are as high at the zone-boundary point k = (0.5, 0.5, 0.5), to within 0.01 eV. r²SCAN puts the filled 5f levels of protactinium too high and the empty ones too low, so the real gap may be much wider than r²SCAN's, as it was by 1.5 to 2 eV in our tests of three dioxides. Here k is in the reciprocal axes of the conventional cell."]}, "run_times": {"relaxation_and_ground_state": ["The learned potential PET-MAD, first guess at the structure, which DFT may not use (9 atoms): 16 s on 4 vCPUs (AMD EPYC).", "r²SCAN+rVV10 single point, 6 runs: from 11 s (9 atoms, 3×3×3 k-mesh, spin-polarised, light settings) to 25 s (9 atoms, 32 k-points, spin-polarised, light settings) on 4 vCPUs (Intel Xeon), summing to 1.8 min.", "r²SCAN+rVV10 relaxation (9 atoms, 3×3×3 k-mesh, spin-polarised, 7 steps): 70 s on 4 vCPUs (Intel Xeon).", "r²SCAN+rVV10 relaxation, 3 runs (spin-polarised, 2 steps): from 9 s (9 atoms, 5×5×5 k-mesh) to 27 s (18 atoms, 64 k-points) on 16 vCPUs, summing to 47 s.", "r²SCAN+rVV10 single point with band energies, 2 runs (9 atoms, 128 k-points, spin-polarised): 24 s (bands at 37 k-points) and 28 s (bands at 35 k-points) on 16 vCPUs (Intel Xeon).", "r²SCAN+rVV10 single point with band energies (9 atoms, 16 k-points, bands at 12 k-points, spin-polarised): 22 s on 4 vCPUs (Intel Xeon).", "r²SCAN+rVV10+SOC single point with band energies, 2 runs (9 atoms, 16 k-points): 11 s (bands at 12 k-points) and 20 s (with a search for the band edges over many further k-points) on 16 vCPUs (Intel Xeon).", "Together these used 49 vCPU-minutes."]}}